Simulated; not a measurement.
{"formula": "ScFe3C", "space_group": "Pm-3m", "property": "magnetic moments under pressure", "method": {"name": "r²SCAN, from cells of slightly less and more volume with the shape and atoms relaxed, at 0 K", "program": "dft", "known_error": "In our tests of r²SCAN on three strongly magnetic metals, the net moment's fall with pressure was within 12% of the measured one in two of them, but three times too small in YFe₂, and in 29 crystals whose d ln m/d ln V was 1 or more, another meta-GGA found no magnetic order in half, and typically differed by a factor of two in the rest."}, "notes": ["The remaining notes are on the crystal's structure and ground state.", "r²SCAN puts the magnetic metals Cr, Fe and Co too low in energy beside many of their compounds, so one that has been made can seem unstable, most of all where that element is among its competing phases.", "A non-collinear magnetic order, of which none was calculated, may be lower.", "r²SCAN can give a metal moments that are too large, or that the real one lacks, and can choose the wrong order."], "caution": "The crystal's structure or ground state is in some doubt; see the notes after the results.", "structure": {"cell": {"a": 3.915}, "sites": [["Sc", "1a", 0, 0, 0], ["Fe", "3c", 0, 0.5, 0.5], ["C", "1b", 0.5, 0.5, 0.5]], "relaxed_in": "r²SCAN", "starting_structure": "a calculated one from the Alexandria database"}, "values": {"log_moment_slope_with_log_volume": 2.29, "hydrostatic_bulk_modulus_GPa": 109}, "ground_state": {"method": "r²SCAN", "program": "dft", "energy_above_hull_meV_per_atom": 243, "magnetic_order": "antiferromagnetic", "kind_of_order_is_decided_in_this_method": false}, "notes_on_the_results": {"notes": ["With 2% less and more volume (steps of 0.02 in ln V), and the shape and atoms relaxed, in the same magnetic order, the pressure changes by +2.05 and −2.30 GPa, which is a bulk modulus of 109 GPa.", "The integral of the spin density's size, which is 1.41 μB per atom, changes by −5.25% when squeezed and by +3.92% when stretched, so d ln m/d ln V is 2.29.", "The remaining notes are on the crystal's structure and ground state.", "The magnetic order is undecided, since the lowest states are too close to rank with confidence.", "In its magnetic order, a distortion strains the crystal by up to 2.5%, which is averaged out in the structure that is given."]}, "run_times": {"this_property": ["r²SCAN relaxation in a fixed cell, 5 runs (10 atoms, 9×9×9 k-mesh, spin-polarised, 1 step): 8 to 18 s each on 16 vCPUs (Intel Xeon), summing to 67 s."]}}